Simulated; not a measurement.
{"formula": "TiCuAl", "space_group": "Imma", "property": "relaxed structure and formation energy", "method": {"name": "r²SCAN", "program": "dft", "known_error": "On alloys and other crystals with few anions or none in our tests, it missed measured formation enthalpies by 0.05 eV per atom and volumes by 1.5% on average. Its competing phases and elements may have used any of our builds. Put on one zero, their energies agreed within 0.13 meV per atom in nine of ten, but about one magnetic run in fifty ended in another state."}, "notes": ["A learned potential took the relaxation's first steps, and DFT finished it. No distortion of lower symmetry was looked for, except any that an order of spins or orbitals brings, so the crystal may be unstable against one.", "The hull is built from a list of measured and predicted phases of these elements, in the same method. Most of those were relaxed by a learned potential and then loosely by DFT, which in a few left the potential's cell as it was.", "In our tests the cohesive energies of 22 transition metals missed by 0.4 eV per atom on average, and a compound carries its elements' errors in proportion.", "The states at the Fermi level are averaged over about 0.1 eV.", "The formation energy is relative to ω-Ti (lower in r²SCAN than its usual form), fcc Cu and fcc Al.", "r²SCAN can give a metal moments that are too large, or that the real one lacks, and can choose the wrong order."], "values": {"formation_energy_eV_per_atom": -0.391, "energy_above_hull_meV_per_atom": 10, "cohesive_energy_eV_per_atom": 4.45, "band_gap_eV": 0.0, "states_at_fermi_level_per_eV_per_atom": 0.46, "unenhanced_sommerfeld_coefficient_mJ_per_K2_per_mol_of_atoms": 1.09, "density_g_per_cm3": 5.29, "volume_Å3_per_atom": 14.47, "magnetic_order": "ferromagnetic", "kind_of_order_is_decided_in_this_method": true, "net_moment_μB_per_formula_unit": 1.32, "dimensions_of_bonding": 3, "is_polar": false, "nearest_neighbours_Å": {"Cu–Al": 2.47, "Ti–Cu": 2.87}, "neighbours": {"Ti": "6 Cu (2 at 2.87 and 4 at 2.95 Å), 6 Al (2 at 2.89 and 4 at 2.91 Å) and 4 Ti (2 at 3.02 and 2 at 3.07 Å)", "Cu": "4 Al at 2.47 Å, 2 Cu at 2.48 Å and 6 Ti (2 at 2.87 and 4 at 2.95 Å) [icosahedron]", "Al": "4 Cu at 2.47 Å, 2 Al at 2.54 Å and 6 Ti (2 at 2.89 and 4 at 2.91 Å) [icosahedron]"}, "lowest_mixture_of_other_formulas": [{"formula": "Cu2TiAl", "space_group": "Fm-3m", "share_of_atoms": 0.667, "formation_energy_eV_per_atom": -0.337, "structure_is_from": "the Materials Project"}, {"formula": "TiAl", "space_group": "P4/mmm", "share_of_atoms": 0.333, "formation_energy_eV_per_atom": -0.444, "structure_is_from": "the Materials Project"}], "energy_above_that_mixture_meV_per_atom": -19}, "structure": {"cell": {"a": 4.95, "b": 5.078, "c": 6.908}, "sites": [["Ti", "4e", 0, 0.25, 0.6248], ["Cu", "4c", 0.25, 0.25, 0.25], ["Al", "4a", 0, 0, 0]], "relaxed_in": "r²SCAN", "before_relaxation": {"source": "a guess, made by putting other elements into another crystal's structure, and relaxing or resizing it with learned potentials", "space_group": "Imma", "cell": {"a": 4.907, "b": 5.094, "c": 6.886}, "sites": [["Ti", "4e", 0, 0.25, 0.6223], ["Cu", "4c", 0.25, 0.25, 0.25], ["Al", "4a", 0, 0, 0]]}}, "notes_on_the_results": {"notes": ["The crystal lies 10 meV per atom above another structure of this formula, one from our own calculations in space group Cmcm. That structure has a formation energy of −0.401 eV per atom and 14.4 Å³ per atom, and is listed with 12 atoms in its primitive cell. On its own mesh of k-points, that structure's gap is zero in r²SCAN.", "The relaxed crystal is itself among the listed phases, one built by analogy with a form of ZrCuAl."]}, "run_times": {"relaxation_and_ground_state": ["The learned potential PET-MAD, first guess at the structure, which DFT may not use (6 atoms): 11 s on 4 vCPUs (AMD EPYC).", "r²SCAN single point, 6 runs: from 3 s (6 atoms, 7×7×7 k-mesh, light settings) to 18 s (6 atoms, 10×10×10 k-mesh, spin-polarised) on 4 vCPUs, summing to 58 s.", "r²SCAN single point, 6 runs (spin-polarised): from 8 s (12 atoms, 192 k-points, light settings) to 38 s (12 atoms, 500 k-points) on 16 vCPUs, summing to 1.7 min.", "r²SCAN relaxation, 3 runs (spin-polarised, 5 steps): from 13 s (12 atoms, 216 k-points) to 15 s (6 atoms, 8×8×8 k-mesh) on 16 vCPUs, summing to 42 s.", "r²SCAN single point, 2 runs (spin-polarised, light settings): 25 s (12 atoms, 192 k-points) and 83 s (6 atoms, 7×7×7 k-mesh) on 4 vCPUs (Intel Xeon).", "r²SCAN single point, 2 runs (spin-polarised, light settings): 9 s (12 atoms, 192 k-points) and 28 s (24 atoms, 96 k-points) on 16 vCPUs.", "r²SCAN single point with band energies (6 atoms, 10×10×10 k-mesh, bands at 371 k-points, spin-polarised): 24 s on 16 vCPUs (Intel Xeon).", "Together these used 66 vCPU-minutes."]}}